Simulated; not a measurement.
{"formula": "Ba4CaHf3O12", "space_group": "Im-3m", "property": "magnetic ground state among collinear orders", "method": {"name": "r²SCAN", "program": "dft", "known_error": "On oxides and halides that come out as metals without a U in our tests, it told rightly whether a magnet has a net moment or is an antiferromagnet in 25 of 44, and gave moments to 32 of 38 that have no magnetic order. Its competing phases and elements may have used any of our builds. Put on one zero, their energies agreed within 0.13 meV per atom in nine of ten, but about one magnetic run in fifty ended in another state."}, "notes": ["The moments are spins alone, and a site's is that within a sphere whose radius is about 0.4 of its atom's shortest bond.", "A label such as O1 counts that element's sites, in the structure's order.", "The values with spin–orbit coupling rest on a further run, with no atom moved and the spins started along c. All the others leave it out.", "r²SCAN can give a metal moments that are too large, or that the real one lacks, and can choose the wrong order."], "caution": "Some of these results are doubtful; see the notes after them.", "structure": {"cell": {"a": 8.474}, "sites": [["Ba", "8c", 0.25, 0.25, 0.25], ["Ca", "2a", 0, 0, 0], ["Hf", "6b", 0, 0.5, 0.5], ["O", "12d", 0.25, 0, 0.5], ["O", "12e", 0.2629, 0, 0]], "relaxed_in": "r²SCAN", "starting_structure": "a calculated one from the Alexandria database"}, "values": {"magnetic_order": "ferromagnetic", "kind_of_order_is_decided_in_this_method": false, "net_moment_μB_per_formula_unit": 2.0, "magnetisation_T": 0.077, "site_moments_μB": {"O1": 0.11, "O2": 0.22}, "spin_polarisation_at_fermi_level_percent": -99, "whole_band_gap_of_the_insulating_spin_eV": 5.05, "with_spin_orbit": {"sizes_of_spin_moments_μB": {"O": 0.17}, "net_spin_moment_μB_per_formula_unit": 1.99}, "without_it_on_the_same_k_points": {"sizes_of_spin_moments_μB": {"O": 0.17}, "net_spin_moment_μB_per_formula_unit": 2.0}, "list_of_orders": [{"order": "parallel spins", "energy_meV_per_magnetic_atom": 0}, {"order": "spins opposed in none of the O2–O2 pairs at 3.15 Å and all at 5.10 Å", "energy_meV_per_magnetic_atom": 2.8}, {"order": "spins opposed in 2/3 of the O2–O2 pairs at 3.15 Å and 1/3 at 5.10 Å", "energy_meV_per_magnetic_atom": 8.1}, {"order": "parallel spins on O2 with the smaller O2 opposed (0.2 μB on only 1/3 of the O)", "energy_meV_per_magnetic_atom": 10.3}]}, "ground_state": {"method": "r²SCAN", "program": "dft", "energy_above_hull_meV_per_atom": 125}, "notes_on_the_results": {"notes": ["By their coarse meshes of k-points, the list's energies can be several meV off.", "The polarisation is averaged over about 0.1 eV, and is negative since it favours the minority spin.", "The magnetic order is undecided, since the lowest states are too close to rank with confidence. One of them has opposed spins and no net moment, and the values are for another.", "This is the lowest state found from nine collinear starts. The list's distances and energies, per magnetic atom, are from rougher runs with fewer k-points, on the structure relaxed from parallel spins. With the full k-points, and relaxed only where that promised a gain, the best other state lies 2.8 meV per magnetic atom higher. The list leaves out the state without moments, which lies at +21. The atoms that count as magnetic here are half of the O.", "The ground state's Fermi level lies about 0.3 eV below a gap of about 4.6 eV, with 2 holes between them for every 20 atoms. It is a half-metal, with its gap in the majority spin. The crystal's carriers and moments are those of holes in its anions' p bands. A functional without exact exchange spreads such holes too far, and so can a hybrid on the same symmetric structure. A real crystal would probably trap them, on single anions or in bonds between two, and not be a magnetic metal."]}}